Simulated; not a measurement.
{"formula": "BAs", "space_group": "F-43m", "property": "a dopant's or impurity's charge states, levels and formation energy", "of": {"defect": "In on B's site"}, "series": ["Guests on B's site in BAs (F-43m)", "In on B's site in different crystals"], "results": {"r²SCAN": {"method": {"name": "r²SCAN supercell at one k-point, searched from several starting structures in PBEsol, corrected for its size, and set against HSE06's band edges, with the energies of the states that are stable or nearly so from a larger supercell of 128 atoms at four k-points", "program": "VASP 6.6.1 for the supercells and the alignment of the band edges, and our DFT code for the host's permittivities, gap in HSE06 and competing phases, with our own scripts for the search, the relaxations and the size correction", "known_error": "As it's run here, against 16 measured levels of s and p elements on a site (12 in Si or Ge), this method was 0.09 eV off on average, or 7% of the gap (34% at worst), where guessing mid-gap is 31% off. That passed our mark. It gave no value for 2 more. The tests of the method as it's run here weren't blind: the calculation, and our rules for which values count, were refined after results on those cases had been seen, though nothing was fitted to them. Formation energies were checked only for 8 interstitial 3d metals in Si, and were 0.43 eV (16%) from measured ones on average, and mostly too low.", "formation_energies": "They are VASP's, all lowered by 0.04 eV, which is our DFT code's difference from it on single points at a charge of 0, each with its own elements. That is because VASP's PAW files here are lighter."}, "values": {"host_band_gap_in_HSE06_eV": 1.83, "stable_charges": [0], "transition_levels": [], "formation_energy_with_fermi_level_at_valence_band_top_eV": {"+2": 4.15, "+1": 3.72, "0": 3.58}, "formation_energy_with_fermi_level_in_mid_gap_eV": 3.58, "growth_for_these_energies": {"favours_the_defect": "most", "chemical_potentials_from_elements_at_0_K_eV": {"In": -0.78, "B": -0.24}, "in_equilibrium_with": ["the phases into which the crystal would decompose, in its place", "elemental As", "solid B₆As from the Materials Project", "solid InAs from the Materials Project"]}}, "bader_charges": {"method": "Bader's partition of r²SCAN's density in our DFT code, on VASP's structures and spins, in units of e. They are usually much smaller than formal charges.", "by_the_cell's_charge": {"0": {"guest": 0.68, "atom_that_it_replaces": 0.21, "nearest_neighbours": [{"element": "As", "count": 4, "mean_charge": -0.43, "in_the_perfect_crystal": -0.21}]}}}, "second_code": {"method": "Our DFT code repeated the stable states in r²SCAN as single points on VASP's structures and spins, with its own PAW files and its own energies of the elements. It then searched each for a lower electronic state, with the spin free and the atoms held. The structures, the band edges, any change in a larger supercell and any hydrogen-like estimate are taken from the first calculation, so those aren't checked.", "formation_energy_from_the_elements_in_mid_gap": {"VASP_eV": 3.08, "dft_eV": 3.05, "difference_as_percent": -1.1}, "search_by_charge": {"0": "It found no state more than 0.05 eV lower."}}}, "HSE06": {"method": {"name": "HSE06 supercell at one k-point, with the atoms relaxed from where r²SCAN left them after a search in PBEsol, and corrected for its size, with r²SCAN's changes of energy in a larger supercell of 128 atoms at four k-points", "program": "Our DFT code, after the semilocal runs in VASP 6.6.1, with our own scripts for the search, the relaxations and the size correction", "known_error": "As it's run here, against 18 measured levels of s and p elements on a site (13 in Si or Ge), this method was 0.08 eV off on average, or 9% of the gap (36% at worst), and mostly too high, where guessing mid-gap is 32% off. That passed our mark. The tests of the method as it's run here weren't blind: the calculation, and our rules for which values count, were refined after results on those cases had been seen, though nothing was fitted to them."}, "values": {"host_band_gap_eV": 1.83, "stable_charges": [0], "transition_levels": []}, "second_code": {"method": "For a random sample, VASP repeated this study in HSE06 with its own PAW files, from the same structures of r²SCAN's, which it relaxed. It shares the host's gap, the step from the supercell's k-point to the valence-band top, the permittivity and r²SCAN's changes in a larger supercell. It tried only the spins that r²SCAN had, and made no search for a lower state.", "formation_energy_from_the_elements_in_mid_gap": {"dft_eV": 3.04, "VASP_eV": 3.0, "difference_as_percent": -1.3}, "result": "Neither code has a settled deep level."}}, "DD-RSH-CAM": {"method": {"name": "DD-RSH-CAM supercell at one k-point, with the atoms relaxed from where r²SCAN left them after a search in PBEsol, and corrected for its size, with r²SCAN's changes of energy in a larger supercell of 128 atoms at four k-points", "program": "Our DFT code, after the semilocal runs in VASP 6.6.1, with our own scripts for the search, the relaxations and the size correction", "known_error": "As it's run here, against 16 measured levels of s and p elements on a site (13 in Si or Ge), this method was 0.10 eV off on average, or 10% of the gap (42% at worst), and mostly too high, where guessing mid-gap is 31% off. That passed our mark. It gave no value for 2 more. The tests of the method as it's run here weren't blind: the calculation, and our rules for which values count, were refined after results on those cases had been seen, though nothing was fitted to them."}, "values": {"stable_charges": null, "transition_levels": null}, "second_code": {"method": "For a random sample, VASP repeated this study in DD-RSH-CAM with its own PAW files, from the same structures of r²SCAN's, which it relaxed. It shares the host's gap, the step from the supercell's k-point to the valence-band top, the permittivity and r²SCAN's changes in a larger supercell. It tried only the spins that r²SCAN had, and made no search for a lower state.", "no_value": "Its levels aren't settled, since at a charge of +1 a carrier has a wide orbital, which in so small a cell gains up to 0.2 eV too much by exchange with itself."}}}, "agreement": "The functionals r²SCAN and HSE06 agree that this defect stays neutral, with no donor or acceptor level. The defect has no settled list of charges in DD-RSH-CAM. Levels that aren't settled in DD-RSH-CAM are left out of this comparison, and may differ more. These results aren't independent: the hybrids start from r²SCAN's structures and spins, or from each other's, and try no other charge, and r²SCAN takes HSE06's band edges.", "formation_energy_from_the_elements_in_mid_gap": {"about": "The guest comes from its element at 0 K, and any atom that it replaces returns to its own, so no compound limits their chemical potentials. The Fermi level is in the middle of HSE06's gap, and each method has its own lowest charge there. The elements have r²SCAN's structures and magnetic orders in each method, but for weak moments and moves worth under 0.05 eV, and any change that r²SCAN found in a larger supercell is added in each. Unless it's noted otherwise, the r²SCAN and rev-vdW-DF2 values are VASP's, shifted by our DFT code's difference from it on single points in r²SCAN. The HSE06 value comes from the same code and supercells as its levels, with no dispersion forces. The rev-vdW-DF2 value comes from single points in VASP on r²SCAN's structures and spins, at each charge within 0.5 eV of the lowest in r²SCAN. HSE06's and rev-vdW-DF2's formation energies haven't been checked against measurements.", "r²SCAN": {"program": "VASP, shifted towards our DFT code", "charge": 0, "energy_eV": 3.05}, "HSE06": {"program": "our DFT code", "charge": 0, "energy_eV": 3.04, "by_charge_with_fermi_level_at_valence_band_top_eV": {"0": 3.04}}, "rev-vdW-DF2": {"program": "VASP, shifted towards our DFT code", "charge": 0, "energy_eV": 3.24}, "agreement": {"on_the_sign": "they agree", "spread_eV": 0.2, "spread_as_percent_of_the_mean_size": 6}}, "explaining_quantities": {"about": "These are for the first supercell, and the charges that came out stable, except those whose energy is only an estimate. Each functional relaxes from the last one's structure, and stops once it's predicted to gain under 8 meV more (16 in r²SCAN, after its first step), so distances may be a few hundredths of an Å off its own minimum, or still the last one's. One k-point can split bonds that should be equal, by as much as 6% for a soft centre in a narrow gap, and so a splitting of that size doesn't show a real distortion. A guest's move off its site may be false too. Orbitals are Kohn–Sham ones at the supercell's one k-point, which misses the band edges, and count from that functional's own valence-band top with no correction for the cell's charge, so they aren't transition levels. The nearest atoms needn't all be bonded.", "host_band_edges_on_r²SCAN's_structure_with_the_mean_potentials_aligned": {"r²SCAN": {"valence_band_top_eV": 0.0, "conduction_band_bottom_eV": 1.37}, "HSE06": {"valence_band_top_eV": -0.3, "conduction_band_bottom_eV": 1.52}}, "host_static_permittivity_in_r²SCAN_principal_values": [9.4, 9.4, 9.4], "r²SCAN": {"moments_and_shares": "within VASP's atomic spheres", "nearest_atoms_of_the_replaced_atom_Å": {"As": [2.07, 2.07, 2.08, 2.08]}, "by_charge": {"0": {"nearest_atoms_Å": {"As": [2.38, 2.38, 2.39, 2.39]}, "guest_off_its_site_Å": 0.05, "largest_move_of_a_host_atom_Å": 0.34, "the_cell's_moment_μB": 0, "highest_filled_orbital": {"eV": -0.03, "percent_on_the_guest": 9}, "lowest_empty_orbital": {"eV": 1.9, "percent_on_the_guest": 3}}}}, "HSE06": {"moments_and_shares": "Hirshfeld's and Voronoi's, in our DFT code", "nearest_atoms_of_the_replaced_atom_Å": {"As": [2.07, 2.07, 2.08, 2.08]}, "by_charge": {"0": {"no_atom_moved_in_this_functional": true, "nearest_atoms_Å": {"As": [2.38, 2.38, 2.39, 2.39]}, "guest_off_its_site_Å": 0.05, "largest_move_of_a_host_atom_Å": 0.34, "the_cell's_moment_μB": 0, "highest_filled_orbital": {"eV": -0.1, "percent_on_the_guest": 7}, "lowest_empty_orbital": {"eV": 2.39, "percent_on_the_guest": 2}}}}, "DD-RSH-CAM": {"moments_and_shares": "Hirshfeld's and Voronoi's, in our DFT code", "nearest_atoms_of_the_replaced_atom_Å": {"As": [2.07, 2.07, 2.08, 2.08]}, "by_charge": {"+1": {"is_settled": false, "nearest_atoms_Å": {"As": [2.38, 2.38, 2.43, 2.43]}, "guest_off_its_site_Å": 0.06, "largest_move_of_a_host_atom_Å": 0.34, "the_cell's_moment_μB": 1, "moment_on_the_guest_μB": 0.08, "highest_filled_orbital": {"eV": -0.08, "percent_on_the_guest": 6}, "lowest_empty_orbital": {"eV": 0.57, "percent_on_the_guest": 8}}, "0": {"is_settled": false, "no_atom_moved_in_this_functional": true, "nearest_atoms_Å": {"As": [2.38, 2.38, 2.39, 2.39]}, "guest_off_its_site_Å": 0.05, "largest_move_of_a_host_atom_Å": 0.34, "the_cell's_moment_μB": 0, "highest_filled_orbital": {"eV": -0.08, "percent_on_the_guest": 7}, "lowest_empty_orbital": {"eV": 2.34, "percent_on_the_guest": 2}}}}}, "structure": {"host": {"relaxed_in": "r²SCAN", "relaxed_by": "our DFT code", "cell": {"a": 4.784}, "sites": [["B", "4a", 0, 0, 0], ["As", "4c", 0.25, 0.25, 0.25]], "starting_structure": "a measured one from the Crystallography Open Database"}, "defect_in_r²SCAN": {"supercell_vectors_Å": [[-7.177, 0.0, 7.177], [0.0, 7.177, 7.177], [-7.177, 7.177, 0.0]], "the_16_nearest_atoms_from_the_guest_by_charge_Å": {"0": [["As", 1.39, -1.4, -1.34], ["As", -1.39, 1.39, -1.34], ["As", 1.36, 1.36, 1.41], ["As", -1.36, -1.36, 1.41], ["B", 0.01, -2.43, -2.38], ["B", -0.01, 2.43, -2.38], ["B", 2.43, -0.01, -2.38], ["B", -2.43, 0.01, -2.38], ["B", 2.42, -2.43, 0.05], ["B", -2.43, 2.43, 0.05], ["B", 2.43, 2.43, 0.05], ["B", -2.43, -2.43, 0.05], ["B", 2.42, 0.0, 2.48], ["B", 0.0, -2.42, 2.47], ["B", -0.01, 2.42, 2.47], ["B", -2.42, 0.0, 2.47]]}}}, "notes": {"on all the methods": ["Charges from +2 to −2 were calculated, in a supercell of 54 atoms whose images lie 10.1 Å apart. There, at one mean-value k-point, away from Γ, VASP relaxed 24 defect structures with PBEsol, and then, with r²SCAN, the best at each charge that the defect held. A relaxation stops, often at its first step in the second functional, once it is predicted to gain under 4 meV more in the first or 8 meV in the second (16 after its first step), and that gain is counted. One that runs out of steps may have up to 50 meV left. The size correction (after Kumagai and Oba) uses a static permittivity of 9.4. Of the structures in PBEsol, 8 began from random distortions, at charges of +1 and 0. Where PBEsol left other forms near the best there, the lowest few were relaxed in r²SCAN too. That stage found no clearly lower state that is counted.", "An electron that might trap itself beside it wasn't sought.", "Every value leaves out spin–orbit coupling, which in r²SCAN narrows the host's gap by 0.07 eV (5%).", "The host was relaxed with its symmetry kept. On a coarser k-mesh that both codes took, VASP's gap with the supercell's PAW files differs from our DFT code's in HSE06 by +0.004 eV (+0.2%), and in DD-RSH-CAM by +0.047 eV (+2.6%). The conduction-band bottom is set by our DFT code's gap, so depths below it from VASP's cells would change by as much against VASP's own.", "DD-RSH-CAM's share of exact exchange comes from the electronic permittivity in r²SCAN, and wasn't made self-consistent. Fitted to the screening in the random-phase approximation on r²SCAN's bands, its inverse range is 1.37 Å⁻¹.", "The search can still miss a lower structure. In 91 settled defects of a random sample, twelve further random starting structures at each charge that they held lowered the least energy at some Fermi level by over 0.1 eV in 11, in r²SCAN's first supercell. The median of those falls was 0.4 eV (17% of the gap), and the largest 1.9 eV. Counting unstable charges too, 27 of 424 states fell by over 0.1 eV. This record's values include no such further random structures.", "To scale any error here, 0.1 eV is 5.5% of this crystal's gap in HSE06. The tests and other runs of ours that the methods' notes cite mostly used earlier builds of the programs."], "on r²SCAN": ["Aligned by the mean electrostatic potential, HSE06's valence-band top lies 0.30 eV below r²SCAN's, and its conduction-band bottom 0.15 eV above r²SCAN's, whose gap is 1.37 eV with the supercell's settings. Unless it is said below, a deep level stays put while those edges move, so its depth changes by that edge's shift.", "With r²SCAN, VASP also relaxed the states that are stable or nearly so in a larger supercell, of 128 atoms whose images lie 13.5 Å apart, and corrected them likewise. That changed their energies by −0.41 eV at +1 and −0.42 eV at 0. In that cell they and the perfect crystal were last relaxed with four k-points in place of one, which by itself changed their energies by up to 0.01 eV, except that a state with a trapped or a widely spread carrier kept one, and takes that change from a state without it. The results include those changes, while the structures are the first cell's. Any other charge takes the change of the nearest one that was repeated. Counting from the valence-band top, the first cell alone gave no level in the gap. A still larger cell might move the formation energy by up to as much again, either way.", "The defect is neutral at every Fermi level, with no level in the gap. No positive state was found to be stable in the gap (though the crossing (+1/0) lies only 0.13 eV inside the valence band).", "At a charge of 0, it has 4 As at 2.39 Å, where B had 4 As at 2.07 Å.", "These energies put the crystal 23 meV per atom above its competing phases of other formulas, which is within the functional's error, so it is taken as level with them, which narrows the chemical potentials' range or fixes them.", "The supercell's shape and volume were held, and the strain around this In reaches its images, so the formation energies may be too high or too low.", "At a charge of +2 and +1, where it isn't stable, the last carriers may be the band's own, which only so small a cell holds near the defect.", "The chemical potentials rest on energies at 0 K in r²SCAN, by our DFT code, of the elements, the host and any competing phases, each relaxed within its symmetry and searched for lower magnetic states in small cells. Those phases were picked from lists of known and predicted crystals by earlier calculations and learned potentials' estimates, so one may have been missed. Unmeasured cells that seem to be only the host with a little of the guest weren't counted.", "Only the nearest neighbours are listed, so longer bonds may be left out."], "on HSE06": ["Our DFT code then relaxed the perfect cell and three of the defect's structures in HSE06, on the same lattice. The perfect cell's atoms hardly moved. The valence-band top is the perfect cell's highest level, moved by HSE06's step from its k-point to the true top, and the gap of 1.8 eV is HSE06's by our DFT code.", "At each structure's end our DFT code searched for a lower electronic state, with the net spin free. The atoms were held in that search, so it can miss a state that is lower only once they have moved. For the states that count it found none more than 0.03 eV lower.", "With r²SCAN, VASP also relaxed the states that are stable or nearly so in a larger supercell, of 128 atoms whose images lie 13.5 Å apart, and corrected them likewise. That changed their energies by −0.41 eV at +1 and −0.42 eV at 0. In that cell they and the perfect crystal were last relaxed with four k-points in place of one, which by itself changed their energies by up to 0.01 eV, except that a state with a trapped or a widely spread carrier kept one, and takes that change from a state without it. HSE06 wasn't run in that cell, and its energies at those charges are given the same changes. Any other charge takes the change of the nearest one that was repeated.", "The defect is neutral at every Fermi level, with no level found in the gap. No positive state was found to be stable in the gap (though the crossing (+1/0) lies only 0.03 eV inside the valence band). No negative state was found to be stable in the gap.", "Counting from the valence-band top, the study from r²SCAN's energies, in the same gap, has no level in the gap.", "At a charge of 0, it has 4 As at 2.39 Å, where B had 4 As at 2.07 Å.", "The defect's own relaxation in HSE06 gained 0.01 eV at +2, 0.00 eV at +1 and 0.00 eV at 0.", "Only the nearest neighbours are listed, so longer bonds may be left out."], "on DD-RSH-CAM": ["Our DFT code then relaxed the perfect cell and three of the defect's structures in DD-RSH-CAM, on the same lattice. The perfect cell's atoms hardly moved. The valence-band top is the perfect cell's highest level, moved by DD-RSH-CAM's step from its k-point to the true top, and the gap of 1.8 eV is DD-RSH-CAM's by our DFT code. DD-RSH-CAM's share of exact exchange falls from 100% at short range to 11% at long range, which is the inverse of the crystal's electronic permittivity, and is half way between at 0.3 Å.", "At each structure's end our DFT code searched for a lower electronic state, with the net spin free. The atoms were held in that search, so it can miss a state that is lower only once they have moved. For the states that count it found none more than 0.03 eV lower.", "With r²SCAN, VASP also relaxed the states that are stable or nearly so in a larger supercell, of 128 atoms whose images lie 13.5 Å apart, and corrected them likewise. That changed their energies by −0.41 eV at +1 and −0.42 eV at 0. In that cell they and the perfect crystal were last relaxed with four k-points in place of one, which by itself changed their energies by up to 0.01 eV, except that a state with a trapped or a widely spread carrier kept one, and takes that change from a state without it. DD-RSH-CAM wasn't run in that cell, and its energies at those charges are given the same changes. Any other charge takes the change of the nearest one that was repeated.", "Its levels in DD-RSH-CAM aren't settled, since at a charge of +1 a carrier has a wide orbital, which in so small a cell gains up to 0.2 eV too much by exchange with itself.", "Counting from the valence-band top, the study from r²SCAN's energies, in HSE06's gap of 1.8 eV, has no level in the gap.", "These further numbers aren't settled. By DD-RSH-CAM's own states, at +2, +1 and 0, (+1/0) lies 0.06 eV above the valence-band top. The energy of so spread a hole depends on the cell. At its one k-point, the perfect crystal's highest filled level lies 0.37 eV below the valence-band top, and the hole gains up to 0.22 eV by exchange with itself."]}, "run_times": ["HSE06 single point, with a search for lower states, in our DFT code (54 atoms): 76 s on 8 vCPUs (AMD EPYC).", "HSE06 relaxation, with a search for lower states, in our DFT code, 4 runs (54 atoms): 43 to 703 s each on 8 vCPUs (AMD EPYC, Intel Xeon).", "HSE06 band edges of the host in our DFT code (2 atoms): 4 s on 16 vCPUs (AMD EPYC).", "DD-RSH-CAM single point, with a search for lower states, in our DFT code (54 atoms): 85 s on 8 vCPUs (AMD EPYC).", "DD-RSH-CAM relaxation, with a search for lower states, in our DFT code, 4 runs (54 atoms): 68 to 387 s each on 8 vCPUs (AMD EPYC, Intel Xeon).", "DD-RSH-CAM band edges of the host in our DFT code (2 atoms): 4 s on 16 vCPUs (AMD EPYC).", "HSE06 single point of a reference in our DFT code, 2 runs (1 to 12 atoms): 15 to 18 s each on 8 vCPUs (AMD EPYC).", "r²SCAN single point, with a search for lower states, in our DFT code, 2 runs (54 atoms): 49 to 94 s each on 8 vCPUs (Intel Xeon).", "r²SCAN single point of a reference in our DFT code, 2 runs (1 to 12 atoms): 3 s each on 8 vCPUs (AMD EPYC)."]}